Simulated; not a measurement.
{"series": "Core levels of the compounds M(iPr-fmd)3, as free molecules", "what_changes": "the central atom M", "about": "These values are gathered from the members' own records, and the series may have further members that aren't given here. A pair of members is compared in the methods that have both. The methods disagree on it if two put it in opposite orders, each by more than any stated margin, and it's otherwise too close to tell if one is within that margin. Signs are counted likewise. A percentage is null where the mean size is within the margin. Agreement between methods doesn't show that they're right.", "quantities": [{"quantity": "C 1s binding energy from the vacuum level, in eV", "methods_and_checks": ["Plane-wave PAW DFT in VASP 6.6.1, as the difference of total energies with and without a core hole, corrected on a surface for the hole's periodic images. Each functional takes the same structure, which r²SCAN+rVV10 in our DFT code relaxed, mostly from a learned potential's proposal. Each element's binding energies are tied to one measured line, so the functionals' agreement on their size shows little, and it's their changes between members that test them. The runs have a frozen core, and on our test molecules r²SCAN's 2p shifts of Al, Si, P and S were on average 6 to 7% larger than all-electron PySCF's, by up to 0.6 eV, and some metals' were off by as large a share or more. A small shift whose initial- and final-state parts nearly cancel can be off by a larger one. A member with unlike atoms of an element gives the sort that its note names. Unless the quantity names an element, that atom can be of another element from one member to the next, as the one that binds comes first. Outside metals each face has its own zero, its vacuum level, so a change of binding energy between faces includes that of their potentials, and spectra wouldn't show it as it stands. Members can differ in their site and coverage, and their own records have the known errors."], "members": [{"member": "Y(iPr-fmd)3", "note": "1s of C bonded to 3 H and C; its sort is unchecked against measurements", "r²SCAN": 289.88, "HSE06": 289.88, "RPBE": 289.83, "PBEsol": 289.9}, {"member": "In(iPr-fmd)3", "note": "1s of C bonded to 3 H and C; its sort is unchecked against measurements", "r²SCAN": 289.81, "HSE06": 289.82, "RPBE": 289.77, "PBEsol": 289.83}], "agreement": {"margin": 0.1, "all methods": {"on_each_member's_sign": {"agree": 2, "disagree": 0}, "on_each_pair's_order": {"agree": 0, "disagree": 0, "too_close_to_tell": 1}}, "HSE06 against r²SCAN": {"on_each_member's_sign": {"agree": 2, "disagree": 0}, "on_each_pair's_order": {"agree": 0, "disagree": 0, "too_close_to_tell": 1}, "mean_difference": 0.005, "mean_absolute_difference_as_percent_of_the_mean_size": 0.0, "mean_absolute_difference_in_changes_between_members_as_percent_of_their_mean_size": null}, "RPBE against r²SCAN": {"on_each_member's_sign": {"agree": 2, "disagree": 0}, "on_each_pair's_order": {"agree": 0, "disagree": 0, "too_close_to_tell": 1}, "mean_difference": -0.045, "mean_absolute_difference_as_percent_of_the_mean_size": 0.0, "mean_absolute_difference_in_changes_between_members_as_percent_of_their_mean_size": null}, "PBEsol against r²SCAN": {"on_each_member's_sign": {"agree": 2, "disagree": 0}, "on_each_pair's_order": {"agree": 0, "disagree": 0, "too_close_to_tell": 1}, "mean_difference": 0.02, "mean_absolute_difference_as_percent_of_the_mean_size": 0.0, "mean_absolute_difference_in_changes_between_members_as_percent_of_their_mean_size": null}}}, {"quantity": "N 1s binding energy from the vacuum level, in eV", "methods_and_checks": ["Plane-wave PAW DFT in VASP 6.6.1, as the difference of total energies with and without a core hole, corrected on a surface for the hole's periodic images. Each functional takes the same structure, which r²SCAN+rVV10 in our DFT code relaxed, mostly from a learned potential's proposal. Each element's binding energies are tied to one measured line, so the functionals' agreement on their size shows little, and it's their changes between members that test them. The runs have a frozen core, and on our test molecules r²SCAN's 2p shifts of Al, Si, P and S were on average 6 to 7% larger than all-electron PySCF's, by up to 0.6 eV, and some metals' were off by as large a share or more. A small shift whose initial- and final-state parts nearly cancel can be off by a larger one. A member with unlike atoms of an element gives the sort that its note names. Unless the quantity names an element, that atom can be of another element from one member to the next, as the one that binds comes first. Outside metals each face has its own zero, its vacuum level, so a change of binding energy between faces includes that of their potentials, and spectra wouldn't show it as it stands. Members can differ in their site and coverage, and their own records have the known errors."], "members": [{"member": "Y(iPr-fmd)3", "note": "1s of N bonded to 2 C and Y; its sort is unchecked against measurements", "r²SCAN": 402.74, "HSE06": 402.73, "RPBE": 402.64, "PBEsol": 402.89}, {"member": "In(iPr-fmd)3", "note": "1s of N bonded to 2 C and In; its sort is unchecked against measurements", "r²SCAN": 402.72, "HSE06": 402.73, "RPBE": 402.61, "PBEsol": 402.86}], "agreement": {"margin": 0.1, "all methods": {"on_each_member's_sign": {"agree": 2, "disagree": 0}, "on_each_pair's_order": {"agree": 0, "disagree": 0, "too_close_to_tell": 1}}, "HSE06 against r²SCAN": {"on_each_member's_sign": {"agree": 2, "disagree": 0}, "on_each_pair's_order": {"agree": 0, "disagree": 0, "too_close_to_tell": 1}, "mean_difference": 0.0, "mean_absolute_difference_as_percent_of_the_mean_size": 0.0, "mean_absolute_difference_in_changes_between_members_as_percent_of_their_mean_size": null}, "RPBE against r²SCAN": {"on_each_member's_sign": {"agree": 2, "disagree": 0}, "on_each_pair's_order": {"agree": 0, "disagree": 0, "too_close_to_tell": 1}, "mean_difference": -0.105, "mean_absolute_difference_as_percent_of_the_mean_size": 0.0, "mean_absolute_difference_in_changes_between_members_as_percent_of_their_mean_size": null}, "PBEsol against r²SCAN": {"on_each_member's_sign": {"agree": 2, "disagree": 0}, "on_each_pair's_order": {"agree": 0, "disagree": 0, "too_close_to_tell": 1}, "mean_difference": 0.145, "mean_absolute_difference_as_percent_of_the_mean_size": 0.0, "mean_absolute_difference_in_changes_between_members_as_percent_of_their_mean_size": null}}}]}